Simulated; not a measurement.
{"material": "amorphous SiO₂/largely crystalline HfO₂ with an oxide layer of 75% Sn and 25% Sr", "family": "dipole layers between amorphous silica and largely crystalline hafnia", "design": {"dopant": "Sr", "codopant": "Sn", "share": 75}, "added_cations_1e14_per_cm2": {"Sn": 5.44, "Sr": 1.81}, "method": "Learned potentials made this structure. NEP89 quenched the two films, and PET-MAD relaxed them, and then, with every mass set to 25 u, melted the middle of the stack at 5000 K, held it at 3200 K for 4.5 ps, cooled it to 1400 K in 9 ps and then to 100 K, and relaxed it. r²SCAN at 500 eV (PAW, Γ point, dipole correction) then relaxed it for up to 12 steps, towards 0.12 eV/Å. Atoms tagged 0 stayed where the potentials put them, and those tagged 2 moved as one body. The undoped stacks' and crystalline oxides' values were calculated beforehand in the DFT code, with the same PAW files. A threshold shift is the vacuum step of a blank, which is the same stack with a layer of HfO₂, less this stack's.", "check_against_measurements": "This method missed its check: for six elements, differences between mean shifts were 0.32 V off, where 0.25 was allowed and predicting no change gives 0.44. That supports a large change's direction, and not its size. The other quantities are unchecked. No measured shift was compared for Sn. Measured with Sr alone, in other stacks: the most negative of five caps of unknown dose (Kirsch et al., Applied Physics Letters, 2008), whose shifts were 0.25 to 0.6 V in size (Sivasubramani et al., VLSI Symposium 2007).", "limits": "There is no silicon channel, gate metal or fixed charge, and the layer was put at the interface by hand. The potentials have no explicit long-range electrostatics. PET-MAD's energies favour large dipoles more than r²SCAN's do, so it probably exaggerates differences between layers. The slab's free faces can set its gap. The melt's height is fixed by an assumed volume for each oxide, which the added thickness mostly repeats.", "note": "This is one small glass. Its step scatters from glass to glass by 0.6 to 1.2 V, depending on the layer, so only the mean of many is a prediction. A state's shares are as the DFT code divides it among the atoms, and another division would give other shares.", "zero_of_the_shifts": "The blank only adds HfO₂ to HfO₂, which should shift nothing, yet its vacuum step lies 0.26 ± 0.05 V from that of the stack with no layer, for an unknown cause. So the zero of these shifts is unsure by about that much, and those from the blank were mostly more negative than the measured ones.", "threshold_shift_of_all_cells_V": {"mean": -0.288, "standard_error": 0.073, "cells": 123, "mean_from_the_stack_with_no_layer": -0.022}, "r2SCAN": {"vacuum_step_hafnia_less_silica_eV": -2.35, "slab_gap_eV": 2.217, "highest_filled_state_shares": {"O": 0.95, "Si": 0.05, "Hf": 0.0, "Sn": 0.0, "Sr": 0.01}, "lowest_empty_state_shares": {"O": 0.58, "Si": 0.03, "Hf": 0.05, "Sn": 0.33, "Sr": 0.01}, "threshold_shift_V": 1.602, "largest_force_left_eV_per_angstrom": 0.12, "dopants": {"Sn": {"effective_coordination_number": 4.69, "oxygen_bond_angstrom": 2.0, "share_of_its_oxygens_on_Si": 0.28, "share_of_its_oxygens_on_Hf": 0.64}, "Sr": {"effective_coordination_number": 5.21, "oxygen_bond_angstrom": 2.525, "share_of_its_oxygens_on_Si": 0.64, "share_of_its_oxygens_on_Hf": 0.27}}, "Si_O_Si_bridges": 43, "oxygens_on_one_Si": 10, "O_O_bonds": 0}, "structure_from_the_learned_potentials": {"cell_angstrom": [10.5, 10.5, 29.0], "elements": "O Si Si O Si Si O O O O O O O O Si Si O Si O O Si O Si O O O O O O O O O Si Si Si Si O Si O O O O O O O O O Si Si Si O O Si O Si Si Si O O Si O Si O O O O O O O O Si O O O O Hf O Hf Hf O O Hf O O Hf O O O O O O O O O Hf O O O O Hf Hf O Hf Hf Hf O O Hf O Hf O O Hf Hf Hf O Hf O Hf Hf O Hf O O O O O O O O O O O O Hf O O Hf O O Hf Hf O O O O Sn O Sr O O O O O Sn Sr Sn O Sn O O O O Sn Sn O", "tags": "0011110101001001111010101000011110000011100111111000010001011110000010012121122121112112222211121212122112222122222112121111111221211112222112121111111111111111111111", "positions_angstrom": [[3.792, 8.636, 7.586], [7.759, 6.128, 5.854], [8.666, 0.952, 8.624], [8.708, 9.691, 14.196], [10.189, 8.882, 8.628], [1.002, 6.456, 12.404], [2.529, 9.743, 5.657], [4.031, 5.097, 9.775], [0.84, 8.974, 7.461], [9.644, 7.377, 8.872], [9.82, 1.981, 7.989], [0.315, 0.647, 5.969], [0.358, 9.37, 10.03], [5.934, 2.507, 5.563], [5.158, 8.145, 8.328], [9.879, 0.248, 13.983], [6.822, 5.083, 11.438], [3.17, 0.996, 8.982], [9.236, 1.76, 13.941], [5.305, 6.587, 7.945], [3.309, 10.038, 12.817], [7.894, 6.068, 7.464], [3.383, 5.259, 11.26], [7.062, 10.428, 5.517], [6.904, 2.99, 9.738], [6.581, 5.103, 5.405], [7.075, 1.338, 7.715], [5.059, 8.904, 5.28], [7.426, 7.683, 5.444], [5.233, 8.291, 9.925], [2.038, 6.164, 11.182], [6.142, 0.248, 10.096], [7.81, 4.056, 10.673], [0.003, 4.905, 5.992], [1.467, 10.311, 6.742], [2.9, 5.617, 5.786], [6.392, 8.9, 7.585], [5.436, 4.038, 5.871], [3.054, 3.775, 11.871], [4.343, 5.928, 12.372], [8.596, 1.022, 10.166], [0.161, 3.307, 5.839], [8.515, 2.015, 5.666], [10.398, 5.315, 12.498], [1.832, 6.645, 13.797], [2.472, 1.996, 10.062], [4.872, 2.19, 10.816], [0.594, 9.282, 11.612], [5.808, 1.777, 9.444], [7.073, 1.446, 6.097], [10.377, 5.223, 7.591], [4.625, 1.343, 8.295], [3.629, 8.592, 5.951], [8.757, 4.93, 9.679], [6.535, 8.962, 5.946], [9.963, 1.967, 6.369], [4.356, 5.309, 8.21], [3.139, 1.16, 12.6], [9.2, 5.596, 5.271], [3.362, 2.27, 11.398], [3.518, 10.184, 9.881], [4.933, 9.753, 10.534], [9.036, 9.923, 8.133], [1.372, 5.433, 5.318], [4.016, 4.548, 5.199], [2.956, 5.472, 7.412], [5.168, 4.098, 7.486], [2.117, 0.875, 7.816], [0.089, 7.82, 12.182], [3.246, 7.139, 5.379], [9.157, 5.873, 8.444], [10.39, 10.485, 12.41], [4.207, 7.538, 23.801], [1.669, 4.443, 17.927], [0.709, 10.352, 23.756], [5.754, 0.178, 19.733], [4.136, 9.134, 20.103], [0.709, 3.732, 22.266], [4.209, 8.984, 22.279], [6.812, 1.674, 19.222], [5.961, 5.147, 21.784], [2.34, 5.172, 19.675], [7.749, 4.034, 20.122], [2.464, 9.229, 17.911], [4.208, 3.731, 22.268], [9.502, 8.984, 18.22], [0.726, 1.205, 19.992], [5.96, 10.397, 21.794], [0.708, 5.097, 23.741], [7.706, 10.351, 23.755], [7.711, 5.098, 23.741], [2.459, 5.146, 21.785], [9.3, 1.452, 18.329], [7.793, 6.593, 19.704], [2.425, 0.182, 19.468], [7.706, 2.294, 23.797], [9.546, 4.893, 14.972], [7.706, 7.538, 23.799], [4.077, 1.199, 19.642], [5.957, 6.393, 23.371], [7.638, 8.1, 18.358], [4.206, 2.292, 23.799], [0.709, 8.985, 22.281], [5.918, 6.049, 16.311], [9.577, 10.44, 19.671], [2.459, 2.617, 21.984], [9.459, 7.871, 21.989], [7.708, 8.984, 22.28], [9.457, 10.397, 21.799], [6.112, 5.17, 19.634], [5.957, 7.87, 21.988], [2.458, 10.398, 21.796], [9.458, 6.392, 23.371], [9.457, 1.15, 23.38], [2.458, 6.393, 23.371], [0.765, 9.198, 20.054], [9.444, 5.353, 19.674], [0.708, 2.294, 23.795], [0.84, 7.81, 18.45], [5.958, 1.146, 23.378], [5.927, 9.34, 18.138], [0.145, 5.037, 16.585], [2.787, 6.861, 18.781], [9.36, 4.034, 18.038], [0.63, 3.907, 20.151], [4.266, 7.4, 16.259], [5.599, 6.75, 18.422], [9.457, 2.618, 21.985], [4.212, 10.35, 23.753], [1.928, 1.345, 17.74], [4.209, 5.097, 23.741], [6.676, 6.162, 14.385], [1.292, 2.95, 13.978], [6.508, 4.48, 17.703], [1.728, 1.772, 15.516], [9.459, 5.146, 21.783], [5.956, 2.618, 21.984], [7.707, 3.733, 22.266], [2.459, 7.872, 21.989], [4.242, 4.425, 20.01], [0.556, 2.593, 18.461], [2.458, 1.148, 23.378], [7.721, 9.483, 20.098], [0.708, 7.538, 23.8], [8.65, 3.302, 11.857], [9.844, 6.416, 17.878], [7.732, 2.762, 17.911], [4.873, 4.598, 15.314], [7.525, 1.087, 12.232], [2.172, 9.262, 11.988], [3.281, 9.456, 14.34], [0.651, 6.479, 19.991], [4.788, 9.706, 12.152], [0.685, 0.17, 14.958], [5.352, 2.675, 15.338], [8.762, 7.336, 14.322], [9.998, 3.581, 13.423], [7.486, 7.297, 16.561], [5.827, 4.903, 13.134], [6.964, 2.057, 16.236], [1.191, 7.12, 16.398], [5.984, 2.928, 13.458], [3.718, 1.71, 15.528], [4.188, 8.198, 18.258], [2.608, 7.788, 15.175], [0.379, 2.961, 16.409]]}, "structure_after_r2SCAN": {"cell_angstrom": [10.5, 10.5, 29.0], "elements": "O Si Si O Si Si O O O O O O O O Si Si O Si O O Si O Si O O O O O O O O O Si Si Si Si O Si O O O O O O O O O Si Si Si O O Si O Si Si Si O O Si O Si O O O O O O O O Si O O O O Hf O Hf Hf O O Hf O O Hf O O O O O O O O O Hf O O O O Hf Hf O Hf Hf Hf O O Hf O Hf O O Hf Hf Hf O Hf O Hf Hf O Hf O O O O O O O O O O O O Hf O O Hf O O Hf Hf O O O O Sn O Sr O O O O O Sn Sr Sn O Sn O O O O Sn Sn O", "tags": "0011110101001001111010101000011110000011100111111000010001011110000010012121122121112112222211121212122112222122222112121111111221211112222112121111111111111111111111", "positions_angstrom": [[3.792, 8.636, 7.586], [7.759, 6.128, 5.854], [8.662, 0.96, 8.625], [8.524, 9.844, 14.007], [10.173, 8.89, 8.604], [0.89, 6.512, 12.279], [2.529, 9.743, 5.657], [3.999, 5.11, 9.757], [0.84, 8.974, 7.461], [9.64, 7.385, 8.875], [9.82, 1.981, 7.989], [0.315, 0.647, 5.969], [0.33, 9.437, 9.988], [5.934, 2.507, 5.563], [5.158, 8.145, 8.328], [9.743, 0.362, 13.885], [6.713, 5.176, 11.309], [3.164, 1.045, 8.971], [9.108, 1.87, 13.863], [5.305, 6.587, 7.945], [3.245, 10.168, 12.739], [7.894, 6.068, 7.464], [3.3, 5.368, 11.189], [7.062, 10.428, 5.517], [6.872, 3.041, 9.651], [6.581, 5.103, 5.405], [7.075, 1.338, 7.715], [5.059, 8.904, 5.28], [7.426, 7.683, 5.444], [5.202, 8.317, 9.927], [1.93, 6.224, 11.059], [6.116, 0.264, 10.081], [7.713, 4.116, 10.601], [0.003, 4.905, 5.992], [1.467, 10.311, 6.742], [2.9, 5.617, 5.786], [6.392, 8.9, 7.585], [5.436, 4.038, 5.871], [3.089, 3.883, 11.855], [4.24, 6.136, 12.247], [8.544, 1.055, 10.163], [0.161, 3.307, 5.839], [8.515, 2.015, 5.666], [10.289, 5.375, 12.329], [1.735, 6.661, 13.678], [2.495, 2.114, 10.001], [4.894, 2.236, 10.784], [0.542, 9.372, 11.566], [5.818, 1.788, 9.396], [7.073, 1.446, 6.097], [10.377, 5.223, 7.591], [4.625, 1.343, 8.295], [3.629, 8.592, 5.951], [8.746, 4.95, 9.678], [6.535, 8.962, 5.946], [9.963, 1.967, 6.369], [4.356, 5.309, 8.21], [3.108, 1.277, 12.525], [9.2, 5.596, 5.271], [3.381, 2.386, 11.336], [3.48, 10.241, 9.892], [4.896, 9.783, 10.516], [9.017, 9.93, 8.124], [1.372, 5.433, 5.318], [4.016, 4.548, 5.199], [2.956, 5.472, 7.412], [5.168, 4.098, 7.486], [2.117, 0.875, 7.816], [0.014, 7.911, 12.125], [3.246, 7.139, 5.379], [9.157, 5.873, 8.444], [10.363, 10.583, 12.364], [3.883, 7.873, 23.565], [1.404, 4.732, 17.714], [0.385, 10.687, 23.52], [5.44, 0.481, 19.496], [3.822, 9.44, 19.864], [0.385, 4.067, 22.03], [3.885, 9.319, 22.043], [6.51, 1.976, 19.028], [5.637, 5.482, 21.548], [2.033, 5.501, 19.446], [7.445, 4.34, 19.874], [2.154, 9.53, 17.682], [3.884, 4.066, 22.032], [9.178, 9.288, 18.002], [0.414, 1.508, 19.784], [5.636, 10.732, 21.558], [0.384, 5.433, 23.505], [7.382, 10.687, 23.519], [7.387, 5.434, 23.505], [2.135, 5.481, 21.549], [9.001, 1.769, 18.132], [7.499, 6.904, 19.468], [2.123, 0.478, 19.265], [7.382, 2.629, 23.561], [9.335, 5.08, 14.759], [7.382, 7.874, 23.563], [3.768, 1.507, 19.453], [5.633, 6.729, 23.135], [7.305, 8.408, 18.119], [3.882, 2.627, 23.563], [0.385, 9.321, 22.045], [5.639, 6.292, 16.092], [9.259, 10.746, 19.442], [2.135, 2.952, 21.748], [9.135, 8.206, 21.753], [7.384, 9.32, 22.044], [9.133, 10.733, 21.563], [5.798, 5.499, 19.413], [5.633, 8.206, 21.752], [2.134, 10.733, 21.56], [9.134, 6.728, 23.135], [9.133, 1.486, 23.144], [2.134, 6.729, 23.135], [0.447, 9.51, 19.822], [9.144, 5.674, 19.429], [0.384, 2.629, 23.56], [0.513, 8.126, 18.209], [5.634, 1.482, 23.142], [5.6, 9.656, 17.883], [-0.089, 5.316, 16.369], [2.475, 7.182, 18.563], [9.091, 4.332, 17.802], [0.317, 4.232, 19.92], [3.97, 7.589, 16.066], [5.301, 7.074, 18.232], [9.133, 2.954, 21.749], [3.888, 10.685, 23.517], [1.66, 1.638, 17.571], [3.885, 5.433, 23.505], [6.484, 6.321, 14.225], [1.134, 3.025, 13.779], [6.223, 4.788, 17.507], [1.506, 1.935, 15.39], [9.135, 5.481, 21.547], [5.632, 2.954, 21.749], [7.383, 4.068, 22.03], [2.135, 8.207, 21.753], [3.927, 4.756, 19.788], [0.265, 2.889, 18.253], [2.134, 1.484, 23.143], [7.392, 9.793, 19.866], [0.384, 7.873, 23.564], [8.487, 3.365, 11.821], [9.558, 6.708, 17.637], [7.448, 3.091, 17.753], [4.64, 4.797, 15.12], [7.362, 1.172, 12.2], [2.118, 9.333, 11.951], [3.134, 9.666, 14.285], [0.336, 6.808, 19.76], [4.732, 9.767, 12.139], [0.495, 0.262, 14.931], [5.112, 2.878, 15.188], [8.54, 7.497, 14.082], [9.837, 3.687, 13.307], [7.185, 7.577, 16.348], [5.679, 5.037, 12.977], [6.742, 2.339, 16.088], [0.888, 7.395, 16.16], [5.819, 3.074, 13.343], [3.494, 1.915, 15.434], [3.876, 8.498, 18.01], [2.344, 7.999, 14.962], [0.174, 3.226, 16.195]]}, "run_times": ["melt and quench of 2 cells with the learned potential PET-MAD, 64 runs (166 atoms): 2,169 to 5,450 s each on 4 vCPUs (AMD EPYC, Intel Xeon).", "r²SCAN relaxation, 127 runs (166 atoms): 110 to 1,096 s each on 16 vCPUs (AMD EPYC, Intel Xeon).", "HSE06 single point, 4 runs (166 atoms): 696 to 1,161 s each on 16 vCPUs (Intel Xeon)."]}